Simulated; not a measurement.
{"formula": "CrFe5", "space_group": "Cmmm", "property": "plasma frequency and Fermi velocity", "method": {"name": "r²SCAN", "program": "The DFT code and BoltzTraP2 26.3.1", "known_error": "In our tests on 28 metals, its plasma frequencies missed the measured ones by 13% in the median and were mostly too high, most of all in the magnets Fe and FeSn, at 1.7 and 2.6 times the measured."}, "notes": ["BoltzTraP2 interpolated the bands from 491 irreducible k-points. The sums over the Fermi surface are at 300 K, without spin–orbit coupling. The plasma frequency is Drude's, unscreened. All electrons are taken to have one mean free path λ, which isn't calculated. Correlations that make electrons heavier are left out.", "These are the figures of the magnetic order that is given, and can change much with that order.", "The remaining notes are on the crystal's structure and ground state.", "r²SCAN puts the magnetic metals Cr, Fe and Co too low in energy beside many of their compounds, so one that has been made can seem unstable, most of all where that element is among its competing phases.", "r²SCAN can give a metal moments that are too large, or that the real one lacks, and can choose the wrong order."], "caution": "The crystal's structure or ground state is in some doubt; see the notes after the results.", "values": {"plasma_frequency_eV": 3.99, "rms_fermi_velocity_1e5_m_per_s": 3.62, "resistivity_times_mean_free_path_1e-16_ohm_m2": 12.4, "lowest_plasma_frequency_eV": 3.44, "highest_plasma_frequency_eV": 4.45, "resistivity_times_mean_free_path_along_best_axis_1e-16_ohm_m2": 10.7, "resistivity_times_mean_free_path_along_worst_axis_1e-16_ohm_m2": 16.0, "spin_polarisation_of_current_percent": 21}, "structure": {"cell": {"a": 2.905, "b": 12.08, "c": 4.025}, "sites": [["Cr", "2a", 0, 0, 0], ["Fe", "2c", 0.5, 0, 0.5], ["Fe", "4i", 0, 0.3323, 0], ["Fe", "4j", 0, 0.1668, 0.5]], "relaxed_in": "r²SCAN", "starting_structure": "a calculated one from the Alexandria database"}, "ground_state": {"method": "r²SCAN", "program": "dft", "energy_above_hull_meV_per_atom": 68, "magnetic_order": "ferrimagnetic"}, "notes_on_the_results": {"notes": ["The plasma frequency is 4.45 eV along c, 4.01 along a and 3.44 along b, with a root mean square of 3.99.", "The resistivity times λ is 10.7 × 10⁻¹⁶ Ω m² along c, 11.6 along a and 16.0 along b, with a harmonic mean of 12.4.", "The mean plasma frequency is 3.10 eV for the majority spin and 2.51 eV for the minority spin, which add in squares. In these sums the two spins have 0.26 and 0.28 states per eV and atom, with root-mean-square velocities of 4.06 and 3.16 × 10⁵ m/s. With one relaxation time, the current's spin polarisation is 21%, in favour of the majority spin.", "The remaining notes are on the crystal's structure and ground state.", "The crystal's relaxation moved far from the starting structure."]}, "run_times": {"this_property": ["r²SCAN single point with band energies, 3 runs (6 atoms, 1,296 k-points, spin-polarised): from 16 s (bands at 212 k-points) to 26 s (bands at 320 k-points) on 16 vCPUs (Intel Xeon), summing to 62 s.", "BoltzTraP2, band interpolation and Boltzmann transport, 2 runs (6 atoms): 7 s (12 bands, 212 irreducible k-points) and 9 s (13 bands, 491 irreducible k-points) on 4 vCPUs (AMD EPYC).", "Together these used 18 vCPU-minutes."]}}